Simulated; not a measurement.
{"formula": "K3Sb", "space_group": "Fm-3m", "property": "point defect", "of": {"defect": "interstitial H"}, "method": {"name": "HSE06 supercell at one k-point, with the atoms held where r²SCAN+rVV10 left them after a search in PBEsol, and corrected for its size", "program": "VASP 6.6.1, with our DFT code for the band gap and the permittivities, and pydefect 0.10.1 for the correction"}, "notes": ["Charges from +1 to −1 were calculated, in a supercell of 48 atoms whose images lie 11.9 Å apart. There, at one mean-value k-point, away from Γ, VASP relaxed ten defect structures with PBEsol, and then, with r²SCAN+rVV10, the best at each charge that the defect held. A relaxation stops, often at its first step in the second functional, once it is predicted to gain under 4 meV more in the first or 8 meV in the second, and that gain is counted. One that runs out of steps may have up to 50 meV left. The size correction (after Kumagai and Oba) uses a static permittivity of 14.3.", "Only its likeliest places were calculated, so a lower one may have been missed. Only the nearest neighbours are listed, so longer bonds may be left out.", "The remaining notes are on the crystal's structure and ground state.", "The gap in r²SCAN+rVV10 is typically 20 to 30% too narrow, by our tests.", "With spin–orbit coupling a gap in r²SCAN+rVV10 is usually too narrow, so it needn't be nearer the real one than the gap without."], "caution": "Some of these results are doubtful; see the notes after them.", "structure": {"cell": {"a": 8.382}, "sites": [["K", "4a", 0, 0, 0], ["K", "8c", 0.25, 0.25, 0.25], ["Sb", "4b", 0.5, 0.5, 0.5]], "relaxed_in": "r²SCAN+rVV10", "starting_structure": "a measured one from the Crystallography Open Database"}, "values": {"host_band_gap_eV": 1.47, "stable_charges": null, "transition_levels": [{"charges": "+1/-1", "above_valence_band_eV": null, "below_conduction_band_eV": null}]}, "ground_state": {"method": "r²SCAN+rVV10", "program": "our DFT code", "energy_above_hull_meV_per_atom": 0, "magnetic_order": "none"}, "notes_on_the_results": {"notes": ["VASP then ran HSE06 on four of the defect's structures and on the perfect cell, with the atoms held. Those are the states that were stable in r²SCAN or might become so, and the hybrid hasn't tested any other charge. The valence-band top is the perfect cell's highest level, moved by r²SCAN's step from its k-point to the true top, and the gap of 1.5 eV is HSE06's by our DFT code. These values leave out spin–orbit coupling, which narrows the ground state's gap by 0.13 eV.", "As the Fermi level rises through the gap, the defect's charge seems to go from +1 to −1. (+1/−1) isn't settled: at a charge of 0, the study in r²SCAN, with self-interaction taken out, traps its electron, and the hybrid binds it less than that study does, and by under 0.6 eV if at all, on a structure from that study. Whatever that state's energy, the charges +1 and −1 cross 1.07 eV above the valence-band top and 0.40 eV below the conduction-band bottom, so the donor level is at least that deep. The charge of −1 may not be stable at all, since the state at a charge of 0 may lie lower.", "Counting from the valence-band top, the study from r²SCAN+rVV10's energies, in the same gap, has (+1/0) at 0.70 eV; (0/−1) unsettled at 1.31 eV. That study's energy at a charge of 0 isn't plain r²SCAN's, whose self-interaction tends to spread a carrier. The trapped electron's energy is taken from its orbital, as calculated in the same structure without that carrier. Not all of that study's levels are settled.", "At a charge of +1, it has 1 Sb at 1.77 Å. At a charge of −1, it has 5 K at 2.32 to 2.69 Å, and one K atom has moved 1.2 Å away from it.", "With self-interaction taken out, the study in r²SCAN traps an electron 0.76 eV from the conduction-band bottom, at a charge of 0. Methods can differ by half an eV or more on such a carrier, even on one structure.", "These further numbers aren't settled. A state at a charge of 0 isn't counted, since a carrier is bound less than in r²SCAN with its self-interaction taken out. If it is counted, then by HSE06's own states, at +1, 0 and −1, the metastable (+1/0) lies 0.15 eV below the conduction-band bottom.", "Another form of this crystal is 1 meV per atom lower, so this one may be unstable to a distortion that this supercell can't hold."], "on_the_method": {"known_error": "This sort of defect wasn't checked systematically, but donors' levels deeper than 0.1 eV were 0.3 eV from measured ones on average, and anion vacancies' 0.5 eV."}}, "run_times": {"this_property": ["Our DFT code, r²SCAN single point, 2 runs (4 atoms): 6 s (4×4×4 k-mesh) and 6 s (7×7×7 k-mesh) on 4 vCPUs (AMD EPYC).", "Our DFT code, r²SCAN single point with band energies, 2 runs (4 atoms, 4×4×4 k-mesh): 5 s (bands at 2 k-points) and 7 s (bands at 32 k-points) on 4 vCPUs (AMD EPYC).", "Our DFT code, HSE06 single point (4 atoms, 5×5×5 k-mesh): 11 s on 16 vCPUs (AMD EPYC).", "Our DFT code, r²SCAN single point with band energies (4 atoms, 5×5×5 k-mesh, bands at 4 k-points): 5 s on 4 vCPUs (AMD EPYC).", "Our DFT code, r²SCAN DFPT Γ-point phonons, permittivity and Born charges with their ground state (4 atoms, 6×6×6 k-mesh, further k-points of its own for the field's response): 28 s on 4 vCPUs (AMD EPYC).", "pydefect, finite-size charge corrections, 16 runs: 2 to 3 s each on 4 vCPUs, summing to 33 s.", "Its runs, timed or not, include those on the perfect crystal, and the semilocal search for the defect's structures."]}}